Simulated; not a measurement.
{"material": "amorphous SrTiO₃ on GaN", "family": "amorphous insulators on GaN and silicon carbide", "design": {"channel": "GaN", "host": "Ti", "guest": "Sr", "share": 0.5, "nitrogen": 0}, "what": "one cell of amorphous SrTiO₃", "formula": "Sr21Ti21O63", "method": "Quenched from the melt with the learned potential PET-MAD, which also gave the vibrations, and relaxed with its cell in r²SCAN (our DFT code). The gap with vibrations is from one snapshot, so its difference from the gap at rest is noisy. A gap is at Γ. It passes over one filled level for every 20 anions, and up to as many empty ones that are spread over fewer than ten atoms. The optical permittivity is from r²SCAN in VASP.", "check_against_measurements": {"summary": "Barriers for holes were compared with 18 photoemission values from three groups, mostly of simple oxides on GaN. A change of insulator within one group's values was 0.63 eV off, against 1.03 eV for predicting no change, but among the metal oxides alone it was hardly better than predicting no change. Barriers for electrons failed the same check (1.6 eV off, no better than no change), and oxynitrides, the interface's own dipole and the other properties are unchecked.", "properties": {"barrier for holes": {"bar": "missed, with an error in a change of 0.63 eV, where 0.5 was allowed and predicting no change gives 1.03", "least_change_taken_as_resolved": "0.65 eV"}}, "failed": {"barrier for electrons": "an error in a change of 1.63 eV, against a bar of 0.50 and 1.60 for predicting no change"}}, "known_limit": "Against 12 measured cases on GaN and SiC, ten of this method's conduction edges were within about 0.8 eV, as often high as low. MgO's was about 3 eV too low, and that of an oxide of Al and Ti 1.5 eV too high. So a change in the barrier for electrons between insulators was no better than predicting none.", "caveats": ["By our own rule, a cell is partly crystallised if its cations' strongest Bragg peak is over half a perfect crystal's. Glassy ones have 0.15 to 0.4 of it, and some lie between.", "The hybrid's gaps of these glasses can miss those of real films by about 2 eV either way. Silica's is 9.9 eV against a measured 8.9 (Afanas'ev and Stesmans, 2000), and MgO's barriers on GaN are 2.3 eV for holes and 0.1 for electrons, against a measured 1.2 and 2.8 (Supardan and colleagues, 2019)."], "quench_ps": 13.8, "partly_crystallised": false, "density_g_cm3": 3.707, "optical_permittivity_zz": 3.38, "gap_ev": {"r2scan": 3.659, "hse06": 4.868, "dielectric_dependent_pbe0": 6.068, "dielectric_dependent_pbe0_with_vibrations": 5.821}, "cations": {"Sr": {"anions_around": 6.143, "median_bond_angstrom": 2.524}, "Ti": {"anions_around": 4.857, "median_bond_angstrom": 1.867}}, "largest_force_left_ev_angstrom": 0.039, "structure_from_learned_potential": {"lattice_angstrom": [[11.997, 0.0, 0.0], [0.0, 11.997, 0.0], [0.0, 0.0, 11.997]], "sites_fractional": [["Sr", 0.4591, 0.2583, 0.0489], ["O", 0.2009, 0.2261, 0.4987], ["Sr", 0.9341, 0.0504, 0.1757], ["Ti", 0.6674, 0.5245, 0.9979], ["Sr", 0.7381, 0.8616, 0.6191], ["Ti", 0.1429, 0.096, 0.4204], ["O", 0.8364, 0.3366, 0.7935], ["Ti", 0.4837, 0.3871, 0.5547], ["Ti", 0.907, 0.6426, 0.528], ["O", 0.7876, 0.1562, 0.2504], ["Ti", 0.1663, 0.4494, 0.9445], ["O", 0.2264, 0.7591, 0.7074], ["O", 0.4046, 0.3115, 0.426], ["O", 0.9744, 0.7808, 0.9192], ["O", 0.2282, 0.4286, 0.3228], ["O", 0.7749, 0.0363, 0.4558], ["O", 0.3223, 0.4015, 0.6015], ["Sr", 0.613, 0.0361, 0.2467], ["O", 0.7939, 0.7281, 0.45], ["O", 0.611, 0.6562, 0.0416], ["Ti", 0.7121, 0.1066, 0.9759], ["Sr", 0.5247, 0.7521, 0.2352], ["O", 0.1767, 0.0453, 0.8688], ["Sr", 0.8226, 0.5361, 0.2202], ["Sr", 0.9004, 0.6176, 0.8326], ["O", 0.2999, 0.7884, 0.9338], ["Ti", 0.2715, 0.5211, 0.1801], ["O", 0.5164, 0.4409, 0.6987], ["O", 0.7984, 0.2194, 0.5981], ["O", 0.3063, 0.481, 0.8442], ["O", 0.5697, 0.2375, 0.2143], ["O", 0.707, 0.8548, 0.2302], ["Ti", 0.3475, 0.7971, 0.789], ["O", 0.8206, 0.5468, 0.0108], ["Sr", 0.1223, 0.7451, 0.0476], ["O", 0.9246, 0.9122, 0.3476], ["Ti", 0.0953, 0.5242, 0.3605], ["Ti", 0.4134, 0.153, 0.4601], ["Sr", 0.1071, 0.8092, 0.3378], ["O", 0.6649, 0.4305, 0.1184], ["O", 0.9168, 0.9578, 0.6183], ["O", 0.0804, 0.4146, 0.0609], ["Sr", 0.2486, 0.2117, 0.7112], ["Sr", 0.1931, 0.5597, 0.6831], ["O", 0.1999, 0.9, 0.1768], ["Sr", 0.4123, 0.6209, 0.9809], ["O", 0.3973, 0.137, 0.6026], ["O", 0.4676, 0.693, 0.7899], ["Sr", 0.7853, 0.7961, 0.0145], ["O", 0.0317, 0.6499, 0.4393], ["O", 0.4129, 0.2577, 0.8345], ["O", 0.864, 0.5024, 0.5425], ["O", 0.6673, 0.6518, 0.6221], ["Ti", 0.0872, 0.1585, 0.9051], ["Ti", 0.9281, 0.008, 0.4811], ["O", 0.5428, 0.5039, 0.4809], ["O", 0.0729, 0.5097, 0.8465], ["O", 0.1219, 0.0988, 0.2748], ["Ti", 0.713, 0.2761, 0.1998], ["Ti", 0.6305, 0.6452, 0.4586], ["Ti", 0.8212, 0.8036, 0.3081], ["O", 0.6892, 0.5504, 0.832], ["O", 0.3969, 0.9366, 0.7868], ["O", 0.704, 0.7839, 0.8104], ["Ti", 0.2476, 0.3659, 0.47], ["Sr", 0.8934, 0.3203, 0.4359], ["O", 0.7542, 0.2375, 0.0418], ["O", 0.5491, 0.7597, 0.4413], ["O", 0.1286, 0.4572, 0.5069], ["O", 0.5905, 0.2806, 0.5584], ["O", 0.9875, 0.1586, 0.786], ["Sr", 0.3437, 0.9807, 0.9783], ["O", 0.9892, 0.4439, 0.3038], ["Sr", 0.5306, 0.4399, 0.2812], ["Sr", 0.9082, 0.3558, 0.9802], ["O", 0.4278, 0.9398, 0.2027], ["Sr", 0.7176, 0.4295, 0.6605], ["O", 0.2269, 0.5727, 0.0379], ["Sr", 0.1652, 0.2671, 0.1673], ["O", 0.3095, 0.0641, 0.381], ["O", 0.1561, 0.6203, 0.2528], ["O", 0.1029, 0.9626, 0.4745], ["Ti", 0.296, 0.0097, 0.2252], ["O", 0.3237, 0.3892, 0.1251], ["O", 0.7386, 0.1215, 0.8236], ["Ti", 0.6747, 0.1304, 0.5279], ["O", 0.1672, 0.2894, 0.8914], ["O", 0.3985, 0.594, 0.2003], ["O", 0.5619, 0.0851, 0.983], ["O", 0.6564, 0.6116, 0.3124], ["Ti", 0.4368, 0.4052, 0.823], ["O", 0.6408, 0.037, 0.6299], ["O", 0.9413, 0.7077, 0.6559], ["Sr", 0.5216, 0.0932, 0.7705], ["O", 0.7864, 0.9958, 0.0402], ["O", 0.7456, 0.3714, 0.3133], ["Sr", 0.0537, 0.8737, 0.7509], ["O", 0.0217, 0.1694, 0.0387], ["O", 0.3077, 0.1212, 0.1236], ["O", 0.9033, 0.7327, 0.2083], ["Ti", 0.621, 0.6701, 0.767], ["O", 0.5207, 0.4445, 0.942], ["O", 0.5514, 0.1035, 0.426], ["Ti", 0.8448, 0.1988, 0.7438], ["O", 0.9938, 0.1444, 0.4577]]}, "structure_after_r2scan": {"lattice_angstrom": [[11.774, -0.245, -0.342], [-0.245, 12.019, 0.027], [-0.342, 0.027, 12.212]], "sites_fractional": [["Sr", 0.4587, 0.2736, 0.0315], ["O", 0.1851, 0.24, 0.4866], ["Sr", 0.9154, 0.0619, 0.1731], ["Ti", 0.6823, 0.5146, 0.9889], ["Sr", 0.7202, 0.8574, 0.6199], ["Ti", 0.1251, 0.0992, 0.4153], ["O", 0.8639, 0.3309, 0.7952], ["Ti", 0.4861, 0.3931, 0.5578], ["Ti", 0.9122, 0.6311, 0.5243], ["O", 0.7931, 0.1773, 0.2638], ["Ti", 0.1784, 0.4465, 0.9418], ["O", 0.231, 0.7629, 0.7302], ["O", 0.4009, 0.3168, 0.4276], ["O", 0.9856, 0.7848, 0.9195], ["O", 0.2259, 0.4296, 0.3151], ["O", 0.7586, 0.0373, 0.4642], ["O", 0.3269, 0.4035, 0.6009], ["Sr", 0.6207, 0.0448, 0.2749], ["O", 0.7988, 0.731, 0.4723], ["O", 0.638, 0.6477, 0.0241], ["Ti", 0.7081, 0.1107, 0.9722], ["Sr", 0.4924, 0.7661, 0.277], ["O", 0.1825, 0.0301, 0.8893], ["Sr", 0.8207, 0.539, 0.2202], ["Sr", 0.9102, 0.6177, 0.8382], ["O", 0.3353, 0.792, 0.9488], ["Ti", 0.266, 0.5214, 0.171], ["O", 0.5271, 0.4651, 0.692], ["O", 0.7985, 0.2206, 0.6054], ["O", 0.3031, 0.4871, 0.8371], ["O", 0.5633, 0.2299, 0.2043], ["O", 0.6725, 0.8582, 0.2426], ["Ti", 0.3654, 0.7968, 0.8027], ["O", 0.8378, 0.5305, 0.0165], ["Sr", 0.1496, 0.7566, 0.0385], ["O", 0.8898, 0.9071, 0.3495], ["Ti", 0.0916, 0.523, 0.3451], ["Ti", 0.4003, 0.1597, 0.4648], ["Sr", 0.0673, 0.8087, 0.3167], ["O", 0.6558, 0.4225, 0.1091], ["O", 0.9148, 0.9336, 0.6127], ["O", 0.1076, 0.4137, 0.0676], ["Sr", 0.2291, 0.2328, 0.7005], ["Sr", 0.1763, 0.5727, 0.6833], ["O", 0.1917, 0.8998, 0.1864], ["Sr", 0.4322, 0.6194, 0.9912], ["O", 0.3664, 0.1347, 0.5996], ["O", 0.4796, 0.6881, 0.7945], ["Sr", 0.7924, 0.7976, 0.0083], ["O", 0.011, 0.6403, 0.412], ["O", 0.4085, 0.2747, 0.8116], ["O", 0.8486, 0.4953, 0.521], ["O", 0.6797, 0.6365, 0.6283], ["Ti", 0.1007, 0.1489, 0.9105], ["Ti", 0.9187, 0.9923, 0.4797], ["O", 0.5536, 0.4998, 0.4723], ["O", 0.0698, 0.4939, 0.8513], ["O", 0.0932, 0.1114, 0.2742], ["Ti", 0.7053, 0.2834, 0.1955], ["Ti", 0.6442, 0.6405, 0.47], ["Ti", 0.7825, 0.7856, 0.3088], ["O", 0.7087, 0.534, 0.8308], ["O", 0.4128, 0.9374, 0.7938], ["O", 0.7207, 0.7654, 0.8071], ["Ti", 0.2462, 0.376, 0.463], ["Sr", 0.8796, 0.3061, 0.4205], ["O", 0.7618, 0.2338, 0.0488], ["O", 0.5575, 0.7526, 0.4693], ["O", 0.1391, 0.4772, 0.4953], ["O", 0.5777, 0.2768, 0.5819], ["O", 0.0121, 0.1507, 0.7757], ["Sr", 0.3735, 0.9875, 0.9846], ["O", 0.9831, 0.4311, 0.2932], ["Sr", 0.5185, 0.4339, 0.277], ["Sr", 0.9245, 0.3516, 0.9875], ["O", 0.428, 0.9481, 0.2141], ["Sr", 0.7322, 0.4194, 0.6628], ["O", 0.2381, 0.5774, 0.0284], ["Sr", 0.1776, 0.2627, 0.1703], ["O", 0.2954, 0.0766, 0.3736], ["O", 0.1484, 0.6182, 0.2374], ["O", 0.0891, 0.9583, 0.4572], ["Ti", 0.2943, 0.0115, 0.2262], ["O", 0.3412, 0.3958, 0.1317], ["O", 0.7585, 0.122, 0.8307], ["Ti", 0.6702, 0.1276, 0.541], ["O", 0.184, 0.2826, 0.9033], ["O", 0.396, 0.6007, 0.2048], ["O", 0.5534, 0.1062, 0.9605], ["O", 0.6742, 0.6426, 0.3186], ["Ti", 0.4346, 0.4213, 0.8042], ["O", 0.6369, 0.034, 0.6413], ["O", 0.9834, 0.6614, 0.6554], ["Sr", 0.509, 0.1106, 0.7557], ["O", 0.7631, 0.9931, 0.043], ["O", 0.7247, 0.3811, 0.3094], ["Sr", 0.0632, 0.88, 0.758], ["O", 0.0212, 0.1633, 0.0303], ["O", 0.3033, 0.1174, 0.1216], ["O", 0.8719, 0.741, 0.2049], ["Ti", 0.63, 0.65, 0.7675], ["O", 0.523, 0.4495, 0.927], ["O", 0.5391, 0.1099, 0.4382], ["Ti", 0.8624, 0.1952, 0.7462], ["O", 0.9825, 0.1353, 0.4681]]}, "run_times": ["r²SCAN and HSE06 on the channel's crystal in our DFT code (4 atoms): 11 s on 16 vCPUs (Intel Xeon).", "melt, quench and vibrations of the glass with PET-MAD, 6 runs (105 atoms): 3,037 to 3,179 s each on 4 vCPUs (AMD EPYC).", "r²SCAN relaxation of the glass in our DFT code, 6 runs (105 atoms): 158 to 1,038 s each on 16 vCPUs (AMD EPYC, Intel Xeon).", "levels of the glass in our DFT code, once with HSE06 and twice with dielectric-dependent PBE0, 6 runs (105 atoms): 430 to 1,844 s each on 16 vCPUs (AMD EPYC, Intel Xeon).", "melt and quench of the insulator on the channel with PET-MAD, 10 runs (287 atoms): 1,172 to 1,411 s each on 16 vCPUs (AMD EPYC).", "r²SCAN relaxation of the stack in our DFT code, 10 runs (377 atoms): 558 to 1,565 s each on 16 vCPUs (Intel Xeon)."]}